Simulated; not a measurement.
{"formula": "CaMnF6", "space_group": "C2/m", "property": "refractive index and optical absorption", "method": {"name": "r²SCAN+U by independent particles, moved to HSE06's gap, without excitons, local fields, phonons or spin–orbit coupling", "program": "dft", "known_error": "We have no test on magnets, and in our tests on 54 other crystals with direct gaps over 1.2 eV, it missed the refractive index measured below the gap by 3% on average."}, "notes": ["In a magnet one shift for all transitions is crude, and those within an ion's own shell, which colour many such crystals, are missing.", "The onsets share the error of HSE06's gap. In our tests on 44 magnetic insulators of 3d metals, HSE06 missed the measured gap, mostly an edge of absorption, by 0.7 eV on average, and was usually too wide.", "The remaining notes are on the crystal's structure and ground state.", "In our tests on five chlorides and bromides, the gap in r²SCAN with a U was up to 1.5 eV too narrow. We have tested no fluoride, whose gap may be several eV too narrow.", "r²SCAN+U can choose the wrong magnetic order, or give one to a crystal that really has none."], "caution": "The crystal's structure or ground state is in some doubt; see the notes after the results.", "structure": {"cell": {"a": 9.417, "b": 5.731, "c": 5.469, "beta": 124.72}, "sites": [["Ca", "2a", 0, 0, 0], ["Mn", "2d", 0, 0.5, 0.5], ["F", "4i", 0.2798, 0, 0.3948], ["F", "8j", 0.0558, 0.2771, 0.7746]], "relaxed_in": "r²SCAN+U (U = 1.7 eV on Mn)", "starting_structure": "a calculated one from the Alexandria database"}, "values": {"refractive_index_at_long_wavelengths": 1.51, "electronic_permittivity": 2.28, "refractive_index_at_589_nm": 1.53, "birefringence_at_long_wavelengths": 0.002, "birefringence_at_589_nm": 0.003, "abbe_number": 40, "onset_of_direct_absorption_at_1_per_μm_eV": 5.7, "onset_above_band_gap_eV": 0.12, "onset_of_direct_absorption_at_10_per_μm_eV": 6.41, "direct_absorption_at_589_nm_per_μm": 0, "efficiency_of_an_ideal_solar_cell_0.5_μm_thick_by_direct_absorption_percent": 0.0}, "ground_state": {"method": "r²SCAN+U", "program": "dft", "energy_above_hull_meV_per_atom": 6, "magnetic_order": "antiferromagnetic", "kind_of_order_is_decided_in_this_method": false}, "notes_on_the_results": {"notes": ["Every transition is moved up by 1.66 eV, which makes the least direct gap 5.60 eV, as in HSE06. That is also its band gap, to within 0.02 eV.", "The transition across r²SCAN+U's least direct gap is forbidden or nearly so: its Kane energy 2|p|²/m is under 0.01 eV. The first transition at that point whose mean Kane energy is 1 eV or more lies 2.41 eV higher.", "Some polarisation reaches 1 per μm at 5.66 eV, and at 5.80 eV all of them do, a spread of 0.14 eV. The first polarisation lies at 46° from b and the last at 45° from b, 90° apart.", "Up to 13 eV, the mean ε₂, smoothed by 0.1 eV, has 5 peaks, of which the lowest in energy and the most prominent are 3.5 at 7.2 eV, 5.4 at 8.2 eV, 3.4 at 9.8 eV and 1.2 at 12.8 eV.", "The remaining notes are on the crystal's structure and ground state.", "The crystal's relaxation moved far from the starting structure.", "The crystal lies 6 meV per atom above another structure of this formula, one from the Materials Project in space group R-3.", "The magnetic order is undecided, since the lowest states are too close to rank with confidence.", "The gap depends on the order: in r²SCAN+U and on the same k-points, another state, with a net moment of 3.0 μB per formula unit, has a gap that is 0.08 eV narrower."]}, "run_times": {"this_property": ["HSE06 single point with band energies (16 atoms, 24 k-points, bands at 7 k-points, spin-polarised): 28 s on 16 vCPUs (AMD EPYC).", "r²SCAN+U single point with independent-particle optics (16 atoms, 192 k-points, 138 bands, k·p interpolation between the k-points, spin-polarised): 77 s on 16 vCPUs (AMD EPYC).", "r²SCAN+U single point with independent-particle optics (16 atoms, 192 k-points, 1 k-point for the optics, 49 empty bands, spin-polarised): 53 s on 16 vCPUs (AMD EPYC).", "Together these used 42 vCPU-minutes."]}}